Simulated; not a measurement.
{"formula": "Ba8RhAu2Ga", "space_group": "Cmmm", "property": "electric field gradients and quadrupole couplings", "method": {"name": "r²SCAN", "program": "dft", "known_error": "These runs use's own PAW data, which differ from the ground state's."}, "notes": ["The gradients are for atoms at rest. Vzz is the tensor's principal value of largest size. A coupling is the size of eQVzz/h, for the isotope's tabulated quadrupole moment Q (Stone, IAEA, INDC(NDS)-0833, 2021). A site's number counts its element's sites in the structure's order.", "Spin–orbit coupling is left out, which can move the gradients at and beside Au. In our tests it moved some heavy elements' by next to nothing, and Bi's in Bi₂Se₃ by over half.", "At Ba1, Ba2, Ba3, Rh and Ga, a coarser mesh of k-points may change the gradient by up to a quarter, or by 0.04 × 10²¹ V/m² where it is small."], "caution": "Some of these results are doubtful; see the notes after them.", "structure": {"cell": {"a": 10.741, "b": 10.954, "c": 9.796}, "sites": [["Ba", "4i", 0, 0.2873, 0], ["Ba", "4j", 0, 0.302, 0.5], ["Ba", "8o", 0.1924, 0, 0.2276], ["Rh", "2a", 0, 0, 0], ["Au", "4l", 0, 0.5, 0.2465], ["Ga", "2d", 0, 0, 0.5]], "relaxed_in": "r²SCAN", "starting_structure": "a calculated one from the Alexandria database"}, "values": {"sites": {"Ba1": {"Vzz_1e21_V_per_m2": -5.14, "asymmetry": 0.95, "isotope": "137Ba", "quadrupole_coupling_size_MHz": 29.3, "highest_NQR_line_MHz": 16.7}, "Ba2": {"Vzz_1e21_V_per_m2": 8.46, "asymmetry": 0.66, "isotope": "137Ba", "quadrupole_coupling_size_MHz": 48.3, "highest_NQR_line_MHz": 25.8}, "Ba3": {"Vzz_1e21_V_per_m2": 5.7, "asymmetry": 0.41, "isotope": "137Ba", "quadrupole_coupling_size_MHz": 32.5, "highest_NQR_line_MHz": 16.7}, "Rh": {"Vzz_1e21_V_per_m2": -1.54, "asymmetry": 0.71}, "Au": {"Vzz_1e21_V_per_m2": -5.03, "asymmetry": 0.67, "Vzz_axis": "along b", "isotope": "197Au", "quadrupole_coupling_size_MHz": 66.5, "highest_NQR_line_MHz": 35.6}, "Ga": {"Vzz_1e21_V_per_m2": -6.06, "asymmetry": 1.0, "isotope": "69Ga", "quadrupole_coupling_size_MHz": 25.1, "highest_NQR_line_MHz": 14.4}}}, "ground_state": {"method": "r²SCAN", "program": "dft", "energy_above_hull_meV_per_atom": 60, "magnetic_order": "none"}, "notes_on_the_results": {"notes": ["By Löwdin's projections in the DFT code, Au's d orbitals hold 9.72 electrons, and dxy + dx²−y² − (dxz + dyz)/2 − dz² is 0.00, with z along the axis of Vzz. These counts move charge from anions to cations, so they compare only between sites with like neighbours, and to about 0.03 electron. A positive imbalance makes Vzz more positive, but uneven p orbitals, which aren't counted, often outweigh it.", "The gradient at Au is less sure than the known error says. Those of linear gold(I) were 11 to 38% too small, and those of square-planar gold(III) up to 1.9 mm/s off, most of all where the measured one is near zero.", "Where the asymmetry is near 1, Vzz's sign and axis say little.", "The remaining notes are on the crystal's structure and ground state.", "The crystal's relaxation began in space group P2/m with 12 atoms in the primitive cell, and ended within 0.03 Å of the higher symmetry of space group Cmmm."]}, "run_times": {"this_property": ["r²SCAN single point with electric field gradients (12 atoms, 350 k-points): 3.9 min on 4 vCPUs (Intel Xeon).", "r²SCAN single point with electric field gradients on a coarser k-mesh as a check (12 atoms, 150 k-points): 2.0 min on 4 vCPUs (Intel Xeon).", "r²SCAN single point (12 atoms, 150 k-points): 32 s on 16 vCPUs (AMD EPYC).", "Together these used 32 vCPU-minutes."]}}